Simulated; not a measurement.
{"film": "amorphous In–Ga oxide (In:Ga = 1:5)", "defect": "an added O₂ molecule", "series": "O₂ molecules in amorphous In–Ga oxide (In:Ga = 1:5), from site to site", "method": "Plane-wave PAW DFT in our DFT code, at the one k-point (¼, ¼, ¼) and at the film's own fixed lattice. r²SCAN found the structures, with the middle of a smooth cutoff at 330 eV in the searches and then at 540 eV. HSE06, DD-PBE0 and HISS are single points at those structures, at 510 eV. DD-PBE0 has 1/ε∞ = 0.298 of exact exchange, by the film's calculated ε∞, and HISS is a double range-separated hybrid. An even number of electrons was relaxed without spin, and then tested for a lower magnetic state in r²SCAN, but not in the hybrids. \"HSE06, relaxed\" is no single point, but has each structure converged again in HSE06. At each charge DFT relaxed starting structures about the site. Where a first round of those gave a form of the wanted sort, with an even number of electrons, a learned potential proposed more. The lowest form of that sort was taken, which needn't be the lowest in the cell. Where hops were searched, it then settled, step by step, into any lower minimum that it reaches with its charge kept, either over less than 0.2 eV or, if that minimum is no hop away, by a way no higher than its lowest hop. The film wasn't annealed about it. The two added O stay bonded: as a molecule at 0, a superoxide at −1 and a peroxide at −2. Unlike other even forms, the molecule was relaxed with spin, as a triplet, and has to keep at least 1.4 of its spin of 2 on its own atoms. Two separate added O may lie lower, and so may the charge −4, as two oxide ions. The first starts lay within about 3.5 Å of the chosen O, and were followed wherever they relaxed to. No dispersion correction was added, which would lower a molecule's energy in the film. Its turning and rattling are treated as harmonic vibrations, which is crude in a wide void. A formation energy has the Fermi level at the same method's conduction edge, counts O from ½O₂ at rest, and has Kumagai and Oba's correction for a charge's images. A level (q/q′) is the Fermi level at which those charges' lowest forms tie. Unless they say otherwise, levels are counted from the same method's conduction edge in the perfect cell, with its atoms at rest, so a positive one is in the band. The valence edge is that cell's highest filled level, and a level under it means that the holes would rather be in the band. Two charges' forms may lie at different places, and what is calculated from both then includes the energy of that move. The edges are from a 2×2×2 mesh through Γ. Electrons that spread over more than a quarter of the atoms are the band's, and give no value. Atoms' charges and spins, lengths and harmonic wavenumbers are r²SCAN's, the last with all but the defect's own atoms held. A free energy adds the ideal gases, those atoms' modes and an O₂'s spin states, less the chosen O's three modes for each O of the film that those atoms include or replace, and no other change in the film's vibrations or edges. To see whether the glass itself had relaxed, each of r²SCAN's forms was undone and relaxed, which can miss a gain. A form one hop away wasn't, and may include one. It's the end of a hop that was recorded, and others may end lower. In, Ga and Zn count as bonded to O, F or N within 2.65, 2.35 and 2.5 Å, and to Cl within 0.35 more. Two anions are bonded within 2.1 Å, or 2.3 with Cl. A metal's count of O leaves out an added O₂. Its bond to O is broken or made if it passes that length by 0.15 Å on both sides. Coordinates are in Å from the middle of the defect's anions, or from the O that has most of a lone hole, as are a form's distances to the chosen site and to other forms. The film's change leaves out any atom that is added or taken out, with its bonds.", "film's_making": "The film is modelled by 8 cubic, periodic and stoichiometric cells of 180 atoms, with no surface and no hydrogen of their own. A learned potential cooled each from a melt, at 10 K/ps from 1,900 to 700 K, at no pressure. r²SCAN relaxed the cells to zero pressure, though a cube keeps a shear stress of about 1 GPa, and aged them: it put a vacancy (neutral, and +2) or a proton at each O, or a hydride beside each metal atom, relaxed, undid that and relaxed again, and kept any form that was over 0.04 eV lower with no O–O or metal–metal bond. A wider search can still find lower ones. A sputtered or ALD film isn't made so, and its structure may differ.", "known_errors": "At 30 sites of ten such defects in three compositions, r²SCAN's search was repeated with up to twice the starts and other random shakes. Of their 55 forms, 51 kept their energy within 0.05 eV. The other four differed by 0.3 to 0.5 eV (20 to 35% of r²SCAN's mean gap), two each way, so a search can miss a lower form. In cells four times as large, relaxed again in r²SCAN at the lower cutoff and with no new search, 55 formation energies moved by 0.13 eV, and 39 levels by 0.12 (root mean squares; both about 9% of that gap). Those of charged added O, of two holes and of two trapped electrons moved by up to 0.5. At the same structures, 16 r²SCAN levels differed in VASP by 0.04 eV, and 47 formation energies by 0.08 (root mean squares; 3 and 6% of that gap). From each method's conduction edge, 27 two-electron levels of added O, and of N, F or Cl in an O's place, lay on average 0.60 eV higher in r²SCAN than in the RPA with G₀W₀'s edge, and 0.42 higher in HSE06 (20 and 14% of G₀W₀'s gap). DD-PBE0's and HISS's differed from the RPA's by 2 and 4% of it (root mean squares).", "lab_check": "No energy or level of this defect in an amorphous film was compared with a measurement, so those and their trends with composition are unchecked. We found no sound measured energy of a peroxide of In, Ga or Zn. In crystals, the enthalpies of making Li₂O₂, SrO₂ and BaO₂ from their metals' oxides and O₂ were compared with measured ones, at 298 K and with r²SCAN's harmonic modes. HSE06's were too high by 0.29 eV for each added O (a root mean square; 49% of their size), which misses our bar of 0.2 eV, DD-PBE0's by 49%, HISS's by 41% and r²SCAN's by 27%. HSE06's changes between metals were off by 17% of the measured changes, within our bar of 50%. HSE06's gap of amorphous InGaZnO₄ is 21% under measured ones, and DD-PBE0's and HISS's are 8 to 9% over.", "cell": {"atoms": "In12 Ga60 O108", "side_Å": 12.96, "film's_density_g/cm³": 5.5}, "site": "cell 5, site 79, an O that was chosen beside its cell's widest void", "cell's_gap_eV": {"r²SCAN": 2.15, "HSE06": 3.26, "DD-PBE0": 4.45, "HISS": 4.27, "HSE06, relaxed": 3.32}, "calculated_static_permittivity_in_the_correction": 11.8, "charges": [{"charge": "0", "starting_structures": "28", "it_is": "a triplet O₂ molecule", "bonds": ["O–O at 1.213 Å"], "its_anions": [{"atom": "O", "its_metals_(and_how_many_O_each_has)": "In at 2.55 Å (5 O)", "Bader_charge_e": -0.11, "spin": 0.84}, {"atom": "O", "its_metals_(and_how_many_O_each_has)": "none", "Bader_charge_e": -0.05, "spin": 0.92}], "from_the_chosen_site_Å": 2.33, "film's_change": {"furthest_move": "Ga by 1.07 Å", "move_over_0.5_Å": "2 Ga and 2 O", "bonds_broken": "1 In–O and 2 Ga–O", "bonds_made": "3 Ga–O"}, "its_own_atoms'_wavenumbers_cm⁻¹": [1496, 300, 231, 169, 144, 86], "formation_energy_eV": {"r²SCAN": 1.1, "HSE06": 1.51, "DD-PBE0": 1.44, "HISS": 1.38, "HSE06, relaxed": 1.49}, "to_add_for_a_free_energy_eV": {"against": "0.2 bar of O₂", "100 °C": 0.65}}, {"charge": "−1", "starting_structures": "14", "it_is": "a superoxide ion", "bonds": ["O–O at 1.320 Å"], "its_anions": [{"atom": "O", "its_metals_(and_how_many_O_each_has)": "Ga at 2.21 Å (5 O)", "Bader_charge_e": -0.37, "spin": 0.48}, {"atom": "O", "its_metals_(and_how_many_O_each_has)": "In at 2.27 Å (5 O)", "Bader_charge_e": -0.43, "spin": 0.43}], "from_the_chosen_site_Å": 2.58, "film's_change": {"furthest_move": "O by 0.65 Å", "move_over_0.5_Å": "2 O and 1 Ga", "bonds_broken": "1 In–O", "bonds_made": "1 Ga–O"}, "atoms_within_3.5_Å_xyz": "O 0.27 0.55 -0.25; O -0.27 -0.55 0.25; Ga -0.17 0.72 -2.41; In 1.03 -1.59 1.79; O -2.40 0.86 0.88; O 0.82 -0.95 -2.48; O 1.43 0.39 2.43; O -1.81 -0.25 -2.27; Ga 2.34 1.32 1.20; In -2.85 -0.70 -0.55; O 2.96 0.40 -0.28; O 0.24 -2.99 0.05; O -0.77 2.50 -1.60; Ga 0.37 -2.58 -1.72; Ga -1.69 1.43 2.53; O 1.49 1.84 -2.49", "its_own_atoms'_wavenumbers_cm⁻¹": [1186, 423, 292, 252, 214, 172], "highest_filled_Kohn–Sham_level,_where_it's_over_the_valence_edge_and_lies_at_the_defect,_from_the_conduction_edge_eV": {"r²SCAN": -1.22, "HSE06": -2.43, "DD-PBE0": -3.64, "HISS": -3.53, "HSE06, relaxed": -2.26}, "formation_energy_eV": {"r²SCAN": 0.12, "HSE06": 0.34, "DD-PBE0": -0.19, "HISS": -0.21, "HSE06, relaxed": 0.29}, "of_which_the_images'_correction_in_r²SCAN_eV": 0.14, "to_add_for_a_free_energy_eV": {"against": "0.2 bar of O₂", "100 °C": 0.71}}, {"charge": "−2", "starting_structures": "49", "it_is": "a peroxide ion", "bonds": ["O–O at 1.463 Å"], "its_anions": [{"atom": "O", "its_metals_(and_how_many_O_each_has)": "Ga at 2.15 Å (4 O), In at 2.17 Å (5 O)", "Bader_charge_e": -0.69}, {"atom": "O", "its_metals_(and_how_many_O_each_has)": "Ga at 1.92 Å (3 O), In at 2.28 Å (5 O)", "Bader_charge_e": -0.73}], "from_the_chosen_site_Å": 2.14, "film's_change": {"furthest_move": "In by 1.31 Å", "move_over_0.5_Å": "2 In, 2 Ga and 3 O", "bonds_broken": "4 In–O and 1 Ga–O", "bonds_made": "2 In–O and 1 Ga–O"}, "atoms_within_3.5_Å_xyz": "O 0.26 0.14 0.67; O -0.26 -0.14 -0.67; Ga 0.50 -1.68 -1.54; O -2.03 1.29 0.43; Ga -0.93 1.39 1.95; In 1.59 -1.24 1.68; O 0.83 -2.60 -0.02; In -2.48 0.02 -1.17; Ga 0.35 1.07 -2.86; O 0.00 2.59 -1.65; O 1.38 -0.58 -2.74; O -1.36 0.17 -2.92; O 2.18 0.69 2.36; O -2.31 -2.32 0.49; Ga -0.65 -3.11 0.99; O 3.25 0.62 -0.47; O -0.16 0.48 3.33; O -0.29 3.09 1.55", "its_own_atoms'_wavenumbers_cm⁻¹": [893, 618, 449, 348, 278, 154], "highest_filled_Kohn–Sham_level,_where_it's_over_the_valence_edge_and_lies_at_the_defect,_from_the_conduction_edge_eV": {"r²SCAN": -1.11, "HSE06": -2.3, "DD-PBE0": -3.52, "HISS": -3.39, "HSE06, relaxed": -2.21}, "formation_energy_eV": {"r²SCAN": -0.36, "HSE06": -0.4, "DD-PBE0": -1.45, "HISS": -1.44, "HSE06, relaxed": -0.5}, "of_which_the_images'_correction_in_r²SCAN_eV": 0.4, "to_add_for_a_free_energy_eV": {"against": "0.2 bar of O₂"}}], "between_the_charges'_forms_in_r²SCAN_Å": {"0 and −1": 0.6, "0 and −2": 0.9, "−1 and −2": 0.7}, "levels_from_the_conduction_edge_eV": {"(0/−2)": {"r²SCAN": -0.73, "HSE06": -0.95, "DD-PBE0": -1.45, "HISS": -1.41, "HSE06, relaxed": -1.0}, "(0/−1)": {"r²SCAN": -0.97, "HSE06": -1.17, "DD-PBE0": -1.64, "HISS": -1.59, "HSE06, relaxed": -1.2}, "(−1/−2)": {"r²SCAN": -0.48, "HSE06": -0.74, "DD-PBE0": -1.26, "HISS": -1.23, "HSE06, relaxed": -0.79}}, "correlation_energy_U,_the_second_electron's_level_less_the_first's_eV": {"r²SCAN": 0.5, "HSE06": 0.43, "DD-PBE0": 0.38, "HISS": 0.36, "HSE06, relaxed": 0.41}, "stablest_of_these_charges_at_the_conduction_edge,_before_any_hop": {"r²SCAN": "−2", "HSE06": "−2", "DD-PBE0": "−2", "HISS": "−2", "HSE06, relaxed": "−2"}, "those_methods_agree_on_it": true, "notes": ["At charge 0, the film doesn't go back once the defect is undone, but in r²SCAN stays 0.16 eV over where it began."], "note_on_the_runs": "A run of rough relaxations has up to four, with the time of all and the steps of the longest.", "run_times": ["rough r²SCAN relaxations of a search, in our DFT code, 8 runs (180 to 182 atoms): 43 to 2,455 s each on 8 vCPUs (AMD EPYC, Intel Xeon).", "rough r²SCAN relaxations of a search, in our DFT code, 32 runs (180 to 182 atoms): 74 to 2,905 s each on 4 vCPUs (AMD EPYC, Intel Xeon).", "relaxations with a learned potential, and not DFT, 2 runs (182 atoms): 8 s each on one shared H100.", "r²SCAN relaxation and single point, in our DFT code (182 atoms): 694 s on 16 vCPUs (Intel Xeon).", "single points in HSE06, DD-PBE0, HISS, with the search for lower states, in our DFT code, 4 runs (180 to 182 atoms): 40 to 233 s each on one H100.", "HSE06 relaxation and single point, in our DFT code, 4 runs (180 to 182 atoms): 22 to 76 s each on one H100.", "r²SCAN force constants by finite differences, in our DFT code, 4 runs (180 to 182 atoms): 615 to 1,552 s each on 8 vCPUs (AMD EPYC, Intel Xeon).", "r²SCAN relaxation and single point, in our DFT code, 6 runs (180 to 182 atoms): 201 to 815 s each on 8 vCPUs (AMD EPYC, Intel Xeon).", "the molecule O₂ in each method, in our DFT code (2 atoms): 52 s on one H200.", "single points in r²SCAN, HSE06, DD-PBE0, HISS, with the search for lower states, in our DFT code (180 atoms): 133 s on one H100.", "single points in HSE06, with the search for lower states, in our DFT code (180 atoms): 40 s on one H100."]}